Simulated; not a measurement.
{"material": "amorphous Hf₆₀Al₂₁Zr₁₁Si₈ oxide", "family": "amorphous high-κ oxides", "design": {"base": "Hf", "second": "Si", "second_percent": 8, "third": "Zr", "third_percent": 11, "fourth": "Al", "fourth_percent": 21, "nitrogen": 0}, "nominal_atomic_percent": {"Al": 7.25, "Hf": 20.73, "O": 65.46, "Si": 2.76, "Zr": 3.8}, "method": "One cell of this glass, which learned potentials quenched from the melt and DFT then relaxed. One cell's values scatter about the glass's. Springs kept the hot anions from pairing. So fast a quench leaves more disorder than a real glass has, and the composition may really crystallise or unmix. VASP then calculated the cells in r²SCAN+rVV10 at one k-point, without spin. A cell counts as relaxed if no force is over 0.15 eV/Å. A learned potential proposes how the ions follow a strain or a field, and directions in which it slides are pinned. That can leave one cell's modulus a fifth too high. The moduli are Voigt's averages, an upper bound. Neighbours are counted within 1.32 times the cation's usual distance to its three nearest anions, and their means are over the cations. The mean bond length averages each kind of bond's median. The formation energy is from the elements' crystals and molecules, whose runs had their own cutoff and k-meshes, with no correction. The electrons' responses are plain r²SCAN's. The spectrum is of independent electrons on a finer mesh, with the empty bands raised by HSE06's shift. Tauc's line is fitted where α is 30,000 to 200,000 per cm, and no gap is given where it ends well below the cells' lowest transitions. The index is at 633 nm, from ε∞ in a finite field, with that spectrum's dispersion.", "check_against_measurements": {"summary": "Against measurements on dense films and bulk glasses of oxides and oxynitrides, this method's mean error, and its root-mean-square error in a change, were: density 1% low and 5% (45 cases); Young's modulus 18% low and 21% (29 cases); index 1% high and 3% (34 cases); dielectric constant κ 3% low and 37% (76 cases); Tauc gap 13% low and 23% (31 cases, and 1 with no value). Over amorphous materials of all sorts, they were 1% high and 2% for 50 bond lengths, and 1% high and 13% for 53 coordination numbers. No formation energy or thermal conductivity was compared.", "properties": {"density": {"bar": "met", "least_change_taken_as_resolved": "12%"}, "Young's modulus": {"bar": "missed, with an error in a change of 21% (23% among films), against a bar of 11% and 64% for predicting no change", "least_change_taken_as_resolved": "26%"}, "refractive index": {"bar": "missed, with an error in a change of 4.1% among films, against a bar of 3.5% and 19% for predicting no change", "least_change_taken_as_resolved": "7%"}, "dielectric constant κ": {"bar": "missed, with an error in a change of 37% (45% among films), against a bar of 15% and 90% for predicting no change", "least_change_taken_as_resolved": "57%"}, "Tauc gap": {"bar": "missed, with an error in a change of 23%, against a bar of 9% and 39% for predicting no change", "least_change_taken_as_resolved": "26%"}, "mean bond length": {"bar": "missed, with an error in a change of 2.7% among films, against a bar of 2% and 22% for predicting no change", "least_change_taken_as_resolved": "4%"}, "mean coordination number": {"bar": "missed, with an error in a change of 13% (15% among films), against a bar of 10% and 69% for predicting no change", "least_change_taken_as_resolved": "17%"}}}, "atoms_in_the_cell": {"Al": 6, "Hf": 20, "O": 63, "Si": 3, "Zr": 4}, "density_g_per_cm3": 7.259, "youngs_modulus_gpa": 141.035, "mean_coordination": 5.848, "mean_bond_length_angstrom": 2.038, "formation_energy_ev_per_atom": -3.547, "bulk_modulus_gpa": 118.588, "shear_modulus_gpa": 54.17, "failures": [], "structure_from_the_learned_potential": {"cubic_cell_side_angstrom": 10.606, "positions_angstrom": {"Al": [[6.804, 0.993, 7.913], [8.504, 5.747, 1.255], [0.694, 4.506, 1.43], [3.636, 10.502, 0.689], [8.528, 7.435, 6.582], [6.78, 6.256, 9.191]], "Hf": [[6.466, 4.243, 3.114], [0.551, 2.949, 9.029], [1.634, 10.132, 9.252], [1.428, 7.778, 7.186], [5.374, 0.869, 2.995], [10.573, 7.961, 4.013], [5.776, 3.468, 6.121], [10.281, 6.604, 9.521], [0.46, 0.62, 6.203], [8.726, 2.434, 2.044], [2.998, 9.162, 3.893], [4.767, 8.935, 8.821], [3.342, 5.374, 8.826], [3.711, 2.07, 8.501], [3.017, 1.827, 4.886], [3.328, 3.228, 1.278], [7.256, 8.705, 1.092], [5.772, 9.454, 5.68], [0.088, 9.855, 1.301], [9.485, 4.894, 4.214]], "O": [[6.699, 2.217, 2.173], [6.637, 4.573, 9.519], [4.076, 9.895, 2.306], [7.746, 4.17, 1.201], [2.993, 6.438, 7.058], [4.582, 1.461, 0.998], [5.622, 10.41, 7.448], [9.376, 6.729, 5.176], [2.97, 7.101, 2.726], [6.845, 10.05, 2.513], [4.209, 2.239, 6.566], [7.374, 2.36, 6.81], [9.234, 4.087, 6.004], [4.859, 4.773, 7.318], [1.536, 6.509, 8.946], [1.212, 9.041, 2.758], [2.188, 4.576, 2.399], [7.664, 8.749, 5.594], [7.467, 6.653, 7.677], [1.797, 1.28, 8.154], [6.008, 7.209, 1.634], [0.556, 9.706, 7.542], [10.142, 4.621, 9.18], [1.713, 7.979, 5.189], [9.97, 2.123, 7.55], [10.015, 7.39, 7.652], [5.055, 4.221, 1.663], [1.317, 2.397, 5.57], [5.049, 6.855, 9.454], [9.598, 0.7, 2.519], [5.808, 1.984, 8.899], [4.107, 3.43, 9.941], [3.325, 5.333, 4.643], [10.284, 5.875, 0.958], [3.711, 0.245, 9.454], [5.285, 2.803, 4.265], [0.419, 8.648, 10.287], [0.718, 5.967, 3.752], [6.176, 9.328, 10.217], [1.983, 0.045, 4.984], [2.265, 3.728, 8.317], [1.849, 0.145, 0.692], [9.193, 8.639, 2.607], [3.532, 8.742, 0.023], [10.118, 9.595, 5.061], [10.204, 3.737, 2.557], [10.466, 0.924, 9.925], [4.602, 8.089, 4.628], [8.224, 0.251, 8.485], [5.238, 7.993, 7.055], [8.171, 1.891, 0.017], [4.339, 0.077, 4.675], [6.12, 5.139, 4.978], [8.781, 9.912, 0.299], [8.12, 3.315, 3.848], [6.76, 0.476, 4.747], [3.166, 2.059, 2.942], [9.288, 1.33, 5.32], [2.818, 8.893, 8.097], [8.126, 5.802, 2.996], [3.12, 5.577, 0.23], [1.351, 3.25, 0.364], [8.086, 6.857, 10.497]], "Si": [[8.966, 2.557, 6.359], [2.347, 5.786, 3.483], [8.865, 0.583, 9.9]], "Zr": [[4.614, 6.39, 5.889], [4.14, 7.101, 0.97], [8.45, 10.289, 4.069], [6.218, 3.08, 0.019]]}}, "structure_relaxed_by_dft": {"cubic_cell_side_angstrom": 10.588, "positions_angstrom": {"Al": [[6.789, 0.992, 7.894], [8.495, 5.746, 1.257], [0.701, 4.511, 1.421], [3.64, 10.484, 0.685], [8.514, 7.427, 6.571], [6.765, 6.255, 9.182]], "Hf": [[6.456, 4.245, 3.099], [0.546, 2.945, 9.016], [1.641, 10.098, 9.242], [1.428, 7.75, 7.165], [5.362, 0.886, 2.987], [10.55, 7.953, 3.989], [5.77, 3.457, 6.103], [10.264, 6.62, 9.518], [0.462, 0.604, 6.2], [8.72, 2.446, 2.032], [2.993, 9.139, 3.884], [4.76, 8.937, 8.803], [3.333, 5.361, 8.804], [3.698, 2.067, 8.466], [3.01, 1.82, 4.869], [3.315, 3.217, 1.264], [7.246, 8.689, 1.119], [5.756, 9.446, 5.664], [0.088, 9.865, 1.302], [9.474, 4.892, 4.212]], "O": [[6.697, 2.216, 2.158], [6.607, 4.579, 9.519], [4.072, 9.878, 2.299], [7.74, 4.167, 1.203], [2.998, 6.419, 7.04], [4.589, 1.459, 0.991], [5.595, 10.405, 7.433], [9.362, 6.725, 5.169], [2.969, 7.088, 2.722], [6.828, 10.032, 2.537], [4.195, 2.236, 6.534], [7.363, 2.354, 6.805], [9.222, 4.083, 6.004], [4.85, 4.747, 7.314], [1.536, 6.5, 8.924], [1.216, 9.038, 2.753], [2.191, 4.56, 2.398], [7.657, 8.743, 5.583], [7.442, 6.654, 7.664], [1.792, 1.268, 8.138], [5.997, 7.18, 1.637], [0.561, 9.668, 7.535], [10.125, 4.615, 9.191], [1.715, 7.953, 5.167], [9.95, 2.108, 7.545], [9.992, 7.379, 7.64], [5.04, 4.206, 1.656], [1.302, 2.383, 5.551], [5.035, 6.852, 9.443], [9.576, 0.701, 2.513], [5.791, 1.986, 8.871], [4.087, 3.412, 9.92], [3.333, 5.311, 4.638], [10.274, 5.884, 0.964], [3.711, 0.249, 9.437], [5.276, 2.797, 4.243], [0.405, 8.627, 10.276], [0.72, 5.957, 3.747], [6.147, 9.322, 10.232], [1.99, 0.03, 5.0], [2.251, 3.72, 8.292], [1.852, 0.151, 0.689], [9.173, 8.614, 2.586], [3.502, 8.735, 0.012], [10.11, 9.577, 5.049], [10.192, 3.746, 2.548], [10.451, 0.897, 9.917], [4.601, 8.073, 4.62], [8.199, 0.226, 8.463], [5.23, 7.988, 7.042], [8.17, 1.893, 0.002], [4.335, 0.075, 4.665], [6.126, 5.125, 4.977], [8.755, 9.887, 0.304], [8.11, 3.313, 3.837], [6.749, 0.499, 4.764], [3.167, 2.034, 2.925], [9.272, 1.325, 5.313], [2.822, 8.866, 8.077], [8.115, 5.8, 2.994], [3.097, 5.562, 0.232], [1.34, 3.238, 0.361], [8.072, 6.855, 10.48]], "Si": [[8.951, 2.552, 6.353], [2.349, 5.771, 3.481], [8.846, 0.567, 9.877]], "Zr": [[4.623, 6.38, 5.882], [4.129, 7.092, 0.959], [8.429, 10.284, 4.077], [6.208, 3.065, 0.017]]}}, "run_times": ["melt and quench on the learned potential PET-MAD-S 1.6 (with VASP's single points, to correct its pressure), 6 runs (96 to 104 atoms): 3,446 to 7,053 s each on 4 vCPUs (AMD EPYC, Intel Xeon).", "r²SCAN+rVV10 relaxation in VASP, 6 runs (96 to 104 atoms): 169 to 695 s each on 16 vCPUs (AMD EPYC, Intel Xeon).", "r²SCAN response to a field in VASP, 4 runs (99 to 104 atoms): 874 to 2,606 s each on 16 vCPUs (AMD EPYC, Intel Xeon).", "r²SCAN+rVV10 force constants in VASP, 4 runs (99 to 104 atoms): 336 to 1,001 s each on 16 vCPUs (AMD EPYC).", "r²SCAN+rVV10 elastic constants in VASP, 6 runs (96 to 104 atoms): 521 to 1,987 s each on 16 vCPUs (AMD EPYC, Intel Xeon).", "HSE06 levels in VASP, 4 runs (99 to 104 atoms): 84 to 250 s each on 16 vCPUs (AMD EPYC, Intel Xeon).", "r²SCAN optical spectrum in VASP, 4 runs (99 to 104 atoms): 294 to 745 s each on 16 vCPUs (AMD EPYC)."]}